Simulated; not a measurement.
{"subject": "Segregation of O as an interstitial to the Σ5 (310)[001] symmetric tilt boundary of CuAl2 (θ phase)", "series": ["Guests as interstitials at the Σ5 (310)[001] symmetric tilt boundary of CuAl2 (θ phase), in which the guest changes", "O as an interstitial at the grain boundaries of CuAl2 (θ phase), in which the boundary changes"], "method": "Plane-wave PAW r²SCAN, at a cutoff of 540 eV, with no spin–orbit coupling, zero-point energy or entropy. The periodic cell has 168 sites and one guest for every 0.91 nm² of the boundary, 9.6 Å from its images. Its size is fixed, and its second boundary, whose atoms are held, is 13.4 Å away. The learned potential PET-MAD proposed forms at the boundary from 66 starts. r²SCAN relaxed 6 of those forms, mostly the likeliest to be lowest. The perfect crystal, in a cell of 96 sites, was searched likewise. The potential also started the guest on the host's sites, with that atom pushed into a hole or onto the face, and in further holes. Forms that DFT found lower from those are included. Throughout, the perfect crystal included, the guest is an added atom. It may prefer another sort of site, which isn't compared here. A guest beside a vacancy wasn't tried, and a large one may lie lower there. Relaxations ran to 0.015 eV/Å, looser than the program's default, on 4 k-points with a Gaussian smearing of 0.25 eV. Each energy is a single point on 23 k-points, at a smearing of 0.15 eV, with a search for lower electronic states, extrapolated to no smearing. In those the program solves a few k-points and interpolates to the rest, which isn't its default, and the search's trials take a coarser mesh. The other cells' meshes are about as dense. The other methods are such single points on r²SCAN's lowest structures, scaled to their own volume of CuAl2: PBEsol (510 eV, lengths × 1.0011) and RPBE (510 eV, lengths × 1.0199). Neighbours are an element's atoms up to 1.25 times as far as its nearest. A Bader charge is left out where the program warned that the basins are ill-defined. A segregation energy is a form's energy less that of the guest's lowest form in the perfect crystal, so a negative one means that the boundary binds it. Whether the guest would dissolve or precipitate isn't tested.", "known_errors": "In our tests on 6 cases in conducting compounds, twice the area moved the lowest segregation energy by 0.03 eV on average (3% of the mean size, and at most 0.05 eV), and the change in the work of separation by 0.02 eV on average (2% of the mean size, and at most 0.03 eV). Harder searches on other potentials found a form over 0.05 eV lower, in the bulk or at the boundary, in 1 of 20 random cases, and on the faces in 1 of 20. The wider cells were of NiAl, RuAl and TiN, the searches were in those, ZrN and TaN, and neither had a silicide or an antisite. An added guest in a conducting compound has many forms. ", "lab_check": "Too few measurements could be compared to pass or fail our segregation energies in conducting compounds. Against the only one, a loosely measured free energy in NiAl, r²SCAN bound the guest too strongly, by 438% of the measured size.", "clean_boundary": {"method": "r²SCAN", "crystal": "θ phase", "sigma": 5, "disorientation_deg": 36.87, "energy_J_m2": 0.273, "excess_volume_A": 0.07, "work_of_separation_J_m2": 2.49, "roomiest_hole_radius_A": 1.96, "roomiest_hole_radius_in_the_bulk_A": 1.85, "repeat_in_coincidence_cells": 1, "found_by": "A search of 829 trials on interatomic potentials, ranked by the learned PET-MAD, varied the grains' slide, the boundary's number of atoms and its repeat, at the crystal's composition. r²SCAN relaxed the lowest candidates, and this is the lowest of those that ended soundly, or the simplest that ties with it."}, "in_the_perfect_crystal": [{"form": "interstitial", "r²SCAN": {"nearest_site_of_the_clean_cell_A": 1.81, "guest_to_neighbours_A": {"Al": [1.92, 1.92, 1.92, 1.92]}, "guest_Voronoi_volume_A3": 10.5, "largest_move_of_the_host_A": 0.2}}], "at_the_boundary": [{"form": "interstitial, 2.8 Å from the plane", "such_places_per_nm2": 8.78, "r²SCAN": {"nearest_site_of_the_clean_cell_A": 1.77, "guest_to_neighbours_A": {"Al": [1.91, 1.91, 1.92, 1.93]}, "guest_Voronoi_volume_A3": 10.6, "largest_move_of_the_host_A": 0.2, "guest_Bader_charge_e": -1.89, "segregation_energy_eV": -0.18}}, {"form": "interstitial, on the plane", "such_places_per_nm2": 2.2, "r²SCAN": {"nearest_site_of_the_clean_cell_A": 1.41, "guest_to_neighbours_A": {"Al": [1.8, 1.92, 1.92, 2.13]}, "guest_Voronoi_volume_A3": 11.1, "largest_move_of_the_host_A": 0.39, "segregation_energy_eV": 0.03}}, {"form": "interstitial, 1.0 Å from the plane", "such_places_per_nm2": 8.78, "r²SCAN": {"nearest_site_of_the_clean_cell_A": 1.76, "guest_to_neighbours_A": {"Al": [1.88, 1.91, 1.93, 1.94]}, "guest_Voronoi_volume_A3": 10.7, "largest_move_of_the_host_A": 0.5, "segregation_energy_eV": 0.34}}, {"form": "interstitial, 0.7 Å from the plane", "such_places_per_nm2": 8.78, "r²SCAN": {"nearest_site_of_the_clean_cell_A": 1.7, "guest_to_neighbours_A": {"Al": [1.85, 1.9, 1.96, 2.0]}, "guest_Voronoi_volume_A3": 10.9, "largest_move_of_the_host_A": 0.58, "segregation_energy_eV": 0.61}}, {"form": "interstitial, on the plane", "such_places_per_nm2": 4.39, "r²SCAN": {"nearest_site_of_the_clean_cell_A": 1.44, "guest_to_neighbours_A": {"Al": [1.79, 1.89, 1.89], "Cu": [2.08]}, "guest_Voronoi_volume_A3": 10.1, "largest_move_of_the_host_A": 0.35, "segregation_energy_eV": 1.31}}], "lowest_form": {"segregation_energy_eV": {"r²SCAN": -0.18, "PBEsol": -0.17, "RPBE": -0.17}, "agreement": "The methods agree on the sign. In r²SCAN, PBEsol and RPBE the boundary binds the guest. They span 0.01 eV, or 6% of the largest."}, "cohesion": {"method": "The cell is parted at a cut whose work is within 3% of the least that was found for the clean boundary, by 13 Å of vacuum, with a dipole correction, and relaxed. The change in the work of separation is the guest's energy on the faces less that in its lowest form at the boundary (Rice and Wang's measure), so a positive one strengthens it and a negative one embrittles it. This is ideal brittle parting, with no plasticity, and it matters only as far as the guest gathers there. r²SCAN relaxed 10 of the potential's forms on the faces.", "lab_check": "Too few measurements could be compared to pass or fail our changes to cohesion in conducting compounds. r²SCAN had the right sign for 0 of 2 guests that mechanical tests find to strengthen NiAl's boundaries, or for 2 of 2 with the guest left where the cut finds it. No other compound was checked.", "with_the_guest_in_its_lowest_form_on_or_just_under_either_face": {"form": "added, 0.6 Å beyond the outermost plane of a face that ends in Al and Cu, with an atom or more of the host on another's site", "r²SCAN": {"site_without_the_guest": {"neighbours": "2 Cu at a mean 2.57 Å and 8 Al at a mean 2.93 Å"}, "guest_to_the_pushed_atom_A": 3.98, "guest_off_that_site_A": 1.78, "guest_to_neighbours_A": {"Al": [1.83, 1.84, 1.88]}, "largest_move_of_the_host_but_for_the_pushed_atom_A": 2.65, "change_in_work_function_eV": -0.17, "segregation_energy_eV": -0.54}}, "with_the_guest_left_where_that_cut_finds_it": {"form": "added, 0.8 Å beneath the outermost plane of a face that ends in Al and Cu, though open to the vacuum", "r²SCAN": {"guest_to_neighbours_A": {"Al": [1.89, 1.92, 1.96, 2.02]}, "largest_move_of_the_host_A": 1.39, "guest_Bader_charge_e": -1.9, "change_in_work_function_eV": 0.0, "segregation_energy_eV": -0.18}, "change_in_work_of_separation_eV_per_guest": {"r²SCAN": 0.0, "PBEsol": -0.05, "RPBE": 0.0}}}, "structure": {"about": "The lowest form at the boundary, relaxed in r²SCAN, in Å, from the guest outwards. The boundary is normal to z.", "cell": [[9.599, 0.0, 0.0], [-2.4, 9.489, 0.0], [0.0, 0.0, 26.702]], "atoms": "O 0.00 0.00 0.00; Al 1.15 1.37 0.66; Al -1.16 -0.69 1.35; Al 1.14 -1.33 -0.77; Al -1.13 0.70 -1.40; Cu 0.03 -2.91 0.88; Cu -0.01 0.93 2.92; Cu 0.01 2.93 -0.99; Cu 0.01 -0.92 -2.97; Al -1.22 -2.65 -1.44; Al -1.23 2.74 1.36; Al 1.24 1.39 -2.73; Al 1.20 -1.45 2.88; Cu 2.37 -2.77 0.83; Cu -2.40 -2.78 0.83; Cu 2.38 0.88 2.81; Cu -2.40 0.89 2.81; Cu -2.38 2.83 -0.96; Cu 2.40 2.84 -0.96; Al -3.60 -1.17 -0.68; Al -3.60 1.21 0.59; Cu -2.38 -0.89 -2.89; Al 3.62 -0.61 1.19; Cu 2.40 -0.87 -2.89; Al 3.61 0.62 -1.24; Al 1.20 3.16 2.86; Al -1.22 -3.36 2.84; Al 1.20 -4.36 -0.81; Al 1.22 -3.14 -3.20; Al 3.63 -2.56 -1.39; Al -1.17 3.14 -3.25; Al 3.61 2.66 1.33; Al -3.61 1.34 -2.66; Al 1.20 4.49 0.57; Al -1.18 0.74 -4.49; Al -1.23 -0.61 4.50; Al -3.62 -1.45 2.84; Al -1.21 2.64 4.38; Al -1.19 -2.48 -4.54; Al 1.23 4.51 -2.57; Al 1.23 -0.61 -5.17; Al 1.21 1.22 5.11; Al 1.21 -4.42 2.91; Al -3.61 3.13 2.85; Cu 0.01 -2.79 4.83; Al 3.58 -3.22 2.83; Cu -4.80 0.90 2.83; Cu 4.84 -2.81 0.85; Cu -4.80 2.85 -0.96; Cu 4.81 -0.89 -2.90; Al -3.60 -4.37 -0.79; Al -3.59 -3.14 -3.19; Al -3.60 4.44 0.55; Al 3.59 -0.60 4.46; Al 3.61 3.14 -3.23; Al 3.62 0.74 -4.48; Al 1.23 2.56 -5.11; Cu 2.36 -2.79 4.83; Cu -2.44 -2.81 4.82; Al 3.59 2.62 4.35; Al -3.58 4.43 -2.57; Al 3.62 -2.46 -4.52; Al -3.58 -0.61 -5.14; Al -3.60 1.21 5.08; Al -3.65 -4.43 2.87; Al 1.19 -1.17 6.36; Al -3.57 2.53 -5.08; Cu 0.03 -4.72 -4.80; Cu 0.03 1.02 -6.75; Al 1.20 4.51 5.12; Al -1.19 0.64 6.93; Al -1.17 -1.24 -6.92; Al 1.23 -3.05 -6.32; Cu -2.38 -4.72 -4.80; Cu 2.43 -4.71 -4.80; Cu -2.36 1.01 -6.74; Cu 0.00 2.88 6.64; Cu 2.44 1.01 -6.75; Al -1.17 3.25 -6.47; Cu 4.81 -2.78 4.83; Al -3.59 -1.17 6.36; Al -1.20 -2.55 7.05; Cu -2.39 2.87 6.63; Cu 2.41 2.88 6.63; Al -3.60 4.49 5.12; Al 3.60 0.64 6.91; Al -3.57 -3.05 -6.32; Al 1.19 -4.35 6.46; Al 3.63 -1.25 -6.91; Al 3.64 3.25 -6.46; Cu 4.83 -4.71 -4.81; Al 3.60 -2.55 7.05; Cu -4.77 1.01 -6.74; Al 1.24 -0.60 -8.26; Al -1.17 -4.43 -7.02; Al 1.21 1.35 8.30; Al -3.61 -4.35 6.46; Cu 0.01 -0.89 8.57; Cu -4.80 2.87 6.63; Al 1.24 2.67 -8.29; Cu -2.39 -0.89 8.57; Cu 2.41 -0.88 8.57; Cu 0.01 -2.80 -8.54; Al -3.57 -0.60 -8.26; Al 3.63 -4.43 -7.02; Al -3.59 1.35 8.30; Al -1.17 1.26 -9.02; Cu -2.34 -2.80 -8.54; Cu 2.46 -2.80 -8.54; Al -3.56 2.67 -8.28; Al 1.22 4.51 8.22; Al 1.22 -3.13 8.84; Al -1.19 3.15 8.89; Al 3.63 1.26 -9.02; Cu 4.81 -0.88 8.57; Al -3.58 4.50 8.21; Al -1.16 4.50 -8.89; Al -3.58 -3.13 8.83; Al 3.61 3.15 8.88; Cu 4.81 -2.80 -8.54; Al -1.18 0.74 10.13; Al -1.19 -2.47 10.18; Al 3.64 4.50 -8.89; Al 1.23 0.76 -10.53; Al -1.17 -1.16 -10.53; Al 3.62 0.75 10.13; Al 1.23 -2.31 -10.53; Al 1.22 -0.61 10.80; Cu 0.04 3.00 -10.53; Al 3.62 -2.47 10.18; Al 1.23 2.54 10.72; Al -3.56 0.76 -10.53; Al 3.63 -1.16 -10.53; Cu -2.37 3.00 -10.53; Cu 2.43 3.00 -10.53; Al -3.56 -2.31 -10.53; Al -1.17 -4.15 -10.53; Al -3.58 -0.61 10.80; Cu 0.03 -4.71 10.45; Al -3.57 2.54 10.72; Cu -2.38 -4.72 10.45; Cu 2.42 -4.71 10.45; Al 3.63 -4.15 -10.53; Cu -4.76 3.00 -10.53; Al -1.17 1.26 -12.05; Al 1.23 -3.05 11.96; Cu 0.03 1.02 12.39; Cu 4.83 -4.71 10.45; Al -1.17 3.25 12.10; Al 3.63 1.26 -12.05; Cu -2.36 1.02 12.39; Cu 2.44 1.02 12.39; Al -1.17 -1.24 12.56; Cu 0.01 -2.80 -12.52; Al -3.57 -3.05 11.96; Al 1.23 -0.60 -12.80; Al -1.16 4.50 -12.17; Cu -2.34 -2.80 -12.52; Al 3.63 3.25 12.10; Cu 2.46 -2.80 -12.52; Al 1.24 2.67 -12.77; Al 3.63 -1.24 12.56; Al -3.57 -0.60 -12.80; Cu -4.77 1.02 12.39; Al -1.17 -4.43 12.66; Al 3.64 4.50 -12.17; Al -3.57 2.67 -12.77; Cu 4.81 -2.80 -12.52; Al 3.63 -4.43 12.66"}, "run_times": ["relaxations with the learned potential PET-MAD, which propose the guest's sites, 4 runs (96 to 168 atoms): 210 to 372 s each on 16 vCPUs (AMD EPYC).", "r²SCAN relaxation, 13 runs (96 to 169 atoms): 90 to 4,185 s each on 8 vCPUs (AMD EPYC, Intel Xeon).", "r²SCAN single point, with a search for lower electronic states, in the DFT code, 2 runs (96 to 97 atoms): 303 to 489 s each on 8 vCPUs (AMD EPYC).", "PBEsol stresses of the perfect crystal, for its lattice, in the DFT code (6 atoms): 51 s on 16 vCPUs (AMD EPYC).", "PBEsol single point, with a search for lower electronic states, in the DFT code, 2 runs (96 to 97 atoms): 140 to 204 s each on 8 vCPUs (AMD EPYC).", "RPBE stresses of the perfect crystal, for its lattice, in the DFT code (6 atoms): 49 s on 16 vCPUs (AMD EPYC).", "RPBE single point, with a search for lower electronic states, in the DFT code, 2 runs (96 to 97 atoms): 136 to 281 s each on 8 vCPUs (AMD EPYC).", "r²SCAN single point, with a search for lower electronic states, in the DFT code, 6 runs (168 to 169 atoms): 612 to 2,115 s each on 16 vCPUs (AMD EPYC, Intel Xeon).", "PBEsol single point, with a search for lower electronic states, in the DFT code, 2 runs (168 to 169 atoms): 582 to 624 s each on 16 vCPUs (AMD EPYC, Intel Xeon).", "RPBE single point, with a search for lower electronic states, in the DFT code, 2 runs (168 to 169 atoms): 392 to 658 s each on 16 vCPUs (Intel Xeon).", "r²SCAN relaxation, 17 runs (168 to 169 atoms): 178 to 913 s each on 16 vCPUs (AMD EPYC, Intel Xeon).", "r²SCAN single point, with a search for lower electronic states, in the DFT code, in which at least one calculation stopped for want of memory, 2 runs: 93 to 125 s each on 16 vCPUs (AMD EPYC).", "r²SCAN single point, with a search for lower electronic states, in the DFT code, 2 runs (168 to 169 atoms): 621 to 728 s each on 32 vCPUs (AMD EPYC, Intel Xeon).", "r²SCAN relaxation, 3 runs (168 to 169 atoms): 14 to 15 s each on one H100.", "r²SCAN single point, with a search for lower electronic states, in the DFT code (169 atoms): 51 s on one H100.", "PBEsol single point, with a search for lower electronic states, in the DFT code (169 atoms): 30 s on one H100.", "PBEsol single point, with a search for lower electronic states, in the DFT code, in which at least one calculation stopped for want of memory, 2 runs: 119 to 203 s each on 16 vCPUs (AMD EPYC 9755, Intel Xeon).", "PBEsol single point, with a search for lower electronic states, in the DFT code, 2 runs (168 to 169 atoms): 420 to 478 s each on 32 vCPUs (Intel Xeon).", "RPBE single point, with a search for lower electronic states, in the DFT code (169 atoms): 35 s on one H100.", "RPBE single point, with a search for lower electronic states, in the DFT code, in which at least one calculation stopped for want of memory, 2 runs: 102 to 114 s each on 16 vCPUs (AMD EPYC).", "RPBE single point, with a search for lower electronic states, in the DFT code, 2 runs (168 to 169 atoms): 467 to 648 s each on 32 vCPUs (AMD EPYC 9755, Intel Xeon)."]}